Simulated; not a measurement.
{"formula": "Cu7Ag", "space_group": "C2/m", "property": "relaxed structure and formation energy", "method": {"name": "r²SCAN", "program": "dft", "known_error": "On alloys and other crystals with few anions or none in our tests, it missed measured formation enthalpies by 0.05 eV per atom and volumes by 1.5% on average. Its competing phases and elements may have used any of our builds. Put on one zero, their energies agreed within 0.13 meV per atom in nine of ten, but about one magnetic run in fifty ended in another state."}, "notes": ["A learned potential took the relaxation's first steps, and DFT finished it. No distortion of lower symmetry was looked for, except any that an order of spins or orbitals brings, so the crystal may be unstable against one.", "The hull is built from a list of measured and predicted phases of these elements, in the same method. Most of those were relaxed by a learned potential and then loosely by DFT, which in a few left the potential's cell as it was.", "In our tests the cohesive energies of 22 transition metals missed by 0.4 eV per atom on average, and a compound carries its elements' errors in proportion.", "The states at the Fermi level are averaged over about 0.1 eV.", "A label such as Cu1 counts that element's sites, in the structure's order.", "The formation energy is relative to fcc Cu and fcc Ag."], "structure": {"cell": {"a": 8.546, "b": 2.62, "c": 8.907, "beta": 101.45}, "sites": [["Cu", "2a", 0, 0, 0], ["Cu", "4i", 0.2406, 0, 0.3613], ["Cu", "4i", 0.2537, 0, 0.8799], ["Cu", "4i", 0.4933, 0, 0.2355], ["Ag", "2c", 0, 0, 0.5]], "relaxed_in": "r²SCAN", "before_relaxation": {"source": "a calculated one from the Open Quantum Materials Database", "space_group": "C2/m", "cell": {"a": 8.593, "b": 2.646, "c": 9.02, "beta": 100.66}, "sites": [["Cu", "2a", 0, 0, 0], ["Cu", "4i", 0.2423, 0, 0.3615], ["Cu", "4i", 0.2521, 0, 0.8794], ["Cu", "4i", 0.4957, 0, 0.2365], ["Ag", "2c", 0, 0, 0.5]]}}, "values": {"formation_energy_eV_per_atom": 0.057, "energy_above_hull_meV_per_atom": 57, "cohesive_energy_eV_per_atom": 3.71, "band_gap_eV": 0.0, "states_at_fermi_level_per_eV_per_atom": 0.29, "unenhanced_sommerfeld_coefficient_mJ_per_K2_per_mol_of_atoms": 0.68, "density_g_per_cm3": 9.39, "volume_Å3_per_atom": 12.22, "magnetic_order": "none", "dimensions_of_bonding": 3, "is_polar": false, "nearest_neighbours_Å": {"Cu–Cu": 2.48, "Cu–Ag": 2.6}, "neighbours": {"Cu1": "12 Cu at 2.48 to 2.62 Å [cuboctahedron]", "Cu2": "9 Cu at 2.52 to 2.77 Å and 3 Ag (1 at 2.60 and 2 at 2.66 Å) [cuboctahedron]", "Cu3": "12 Cu at 2.52 to 2.62 Å [cuboctahedron]", "Cu4": "10 Cu at 2.48 to 2.62 Å and 2 Ag at 2.69 Å [cuboctahedron]", "Ag": "10 Cu (2 at 2.60, 4 at 2.66 and 4 at 2.69 Å) and 2 Ag at 2.62 Å [cuboctahedron]"}, "lowest_mixture_of_other_formulas": [{"formula": "Cu", "share_of_atoms": 0.875}, {"formula": "Ag", "share_of_atoms": 0.125}], "energy_above_that_mixture_meV_per_atom": 57}, "notes_on_the_results": {"notes": ["Another structure of this formula, one from OQMD in space group Pmmm, lies 7 meV per atom below the crystal. That structure has a formation energy of 0.051 eV per atom and 12.2 Å³ per atom, and is listed with 8 atoms in its primitive cell. On its own mesh of k-points, that structure's gap is zero in r²SCAN.", "No lower state came from starting with parallel spins."]}, "run_times": {"relaxation_and_ground_state": ["The learned potential PET-MAD, first guess at the structure, which DFT may not use (8 atoms): 12 s on 4 vCPUs (AMD EPYC).", "r²SCAN single point, 4 runs (8 atoms): from 12 s (320 k-points, light settings) to 22 s (320 k-points, spin-polarised, light settings) on 4 vCPUs (AMD EPYC), summing to 66 s.", "r²SCAN single point (8 atoms, 960 k-points): 13 s on 16 vCPUs (AMD EPYC).", "r²SCAN relaxation, 2 runs (8 atoms): 9 s (450 k-points, 7 steps) and 22 s (960 k-points, 6 steps) on 16 vCPUs (AMD EPYC).", "r²SCAN single point with band energies (8 atoms, 540 k-points, bands at 590 k-points): 17 s on 16 vCPUs (AMD EPYC).", "Together these used 21 vCPU-minutes."]}}